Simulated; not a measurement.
{"material": "amorphous Si₇₆Al₂₄ oxynitride with 57% N", "family": "silicate glasses and oxynitrides", "design": {"base": "Si", "second": "Al", "second_percent": 24, "third": null, "third_percent": 0, "fourth": null, "fourth_percent": 0, "nitrogen": 57}, "nominal_atomic_percent": {"Al": 9.74, "N": 33.86, "O": 25.54, "Si": 30.86}, "method": "One cell of this glass, which learned potentials quenched from the melt and DFT then relaxed. One cell's values scatter about the glass's. Springs kept the hot anions from pairing. So fast a quench leaves more disorder than a real glass has, and the composition may really crystallise or unmix. VASP then calculated the cells in r²SCAN+rVV10 at one k-point, without spin. A learned potential proposes how the ions follow a strain or a field, and directions in which it slides are pinned. That can leave one cell's modulus a fifth too high. The moduli are Voigt's averages, an upper bound. Neighbours are counted within 1.32 times the cation's usual distance to its three nearest anions, and their means are over the cations. The mean bond length averages each kind of bond's median. The formation energy is from the elements' crystals and molecules, with no correction. The electrons' responses are plain r²SCAN's. The spectrum is of independent electrons on a finer mesh, with the empty bands raised by HSE06's shift. Tauc's line is fitted where α is 30,000 to 200,000 per cm, and no gap is given where it ends well below the cells' lowest transitions. The index is at 633 nm, from ε∞ in a finite field, with that spectrum's dispersion.", "check_against_measurements": {"summary": "Against measurements on dense films and bulk glasses of oxides and oxynitrides, this method's mean error, and its root-mean-square error in a change, were: density 1% low and 5% (45 cases); Young's modulus 18% low and 21% (29 cases); index 1% high and 3% (34 cases); dielectric constant κ 3% low and 37% (76 cases); Tauc gap 13% low and 23% (31 cases, and 1 with no value). Over amorphous materials of all sorts, they were 1% high and 2% for 50 bond lengths, and 1% high and 13% for 53 coordination numbers. No formation energy or thermal conductivity was compared.", "properties": {"density": {"bar": "met", "least_change_taken_as_resolved": "12%"}, "Young's modulus": {"bar": "missed, with an error in a change of 21% (23% among films), against a bar of 11% and 64% for predicting no change", "least_change_taken_as_resolved": "26%"}, "refractive index": {"bar": "missed, with an error in a change of 4.1% among films, against a bar of 3.5% and 19% for predicting no change", "least_change_taken_as_resolved": "7%"}, "dielectric constant κ": {"bar": "missed, with an error in a change of 37% (45% among films), against a bar of 15% and 90% for predicting no change", "least_change_taken_as_resolved": "45%"}, "Tauc gap": {"bar": "missed, with an error in a change of 23%, against a bar of 9% and 39% for predicting no change", "least_change_taken_as_resolved": "26%"}, "mean bond length": {"bar": "missed, with an error in a change of 2.7% among films, against a bar of 2% and 22% for predicting no change", "least_change_taken_as_resolved": "4%"}, "mean coordination number": {"bar": "missed, with an error in a change of 13% (15% among films), against a bar of 10% and 69% for predicting no change", "least_change_taken_as_resolved": "17%"}}}, "atoms_in_the_cell": {"Al": 10, "N": 34, "O": 26, "Si": 31}, "density_g_per_cm3": 2.901, "youngs_modulus_gpa": 192.499, "mean_coordination": 4.146, "mean_bond_length_angstrom": 1.74, "formation_energy_ev_per_atom": -1.874, "static_dielectric_constant": 7.26, "refractive_index": 1.839, "tauc_gap_ev": 4.694, "bulk_modulus_gpa": 126.118, "shear_modulus_gpa": 77.271, "electronic_dielectric_constant": 3.304, "hse06_gap_between_levels_at_gamma_ev": 3.518, "failures": [], "structure_from_the_learned_potential": {"cubic_cell_side_angstrom": 10.536, "positions_angstrom": {"Al": [[4.692, 8.774, 7.433], [9.671, 1.197, 7.869], [1.078, 2.153, 5.44], [4.881, 9.843, 2.577], [5.065, 4.833, 3.823], [1.196, 7.866, 1.049], [7.583, 5.24, 9.259], [6.392, 0.961, 7.793], [2.064, 2.637, 0.136], [6.163, 6.319, 1.606]], "N": [[2.433, 1.007, 5.833], [3.216, 10.227, 3.44], [10.116, 6.834, 0.835], [2.894, 9.019, 7.041], [4.026, 5.69, 8.117], [3.708, 2.286, 3.413], [5.266, 2.43, 7.286], [9.764, 5.167, 7.018], [8.738, 6.702, 8.943], [8.914, 1.339, 9.719], [0.668, 0.09, 7.979], [1.098, 5.217, 8.689], [4.974, 4.72, 5.696], [5.962, 9.942, 6.922], [0.511, 7.831, 7.85], [9.559, 9.244, 9.942], [5.68, 9.118, 4.103], [7.652, 0.303, 4.678], [8.678, 4.297, 10.409], [4.453, 10.115, 0.588], [6.869, 10.146, 10.392], [3.057, 3.24, 9.209], [3.314, 7.581, 3.887], [5.987, 6.543, 3.641], [2.412, 6.326, 6.036], [1.78, 9.05, 10.202], [1.016, 8.645, 5.092], [6.182, 0.821, 2.32], [3.031, 4.919, 3.528], [8.736, 2.155, 3.587], [1.032, 2.66, 3.659], [7.885, 5.906, 2.102], [5.038, 8.062, 9.166], [3.333, 0.564, 8.648]], "O": [[6.809, 4.704, 7.821], [4.984, 2.383, 0.994], [2.306, 1.034, 0.626], [3.472, 5.684, 10.355], [10.092, 4.338, 2.176], [4.779, 5.264, 1.845], [7.945, 5.955, 5.165], [4.92, 7.367, 6.133], [5.774, 8.033, 1.29], [5.103, 0.969, 4.952], [6.07, 3.494, 3.303], [7.603, 3.392, 5.861], [9.988, 1.64, 5.964], [8.01, 1.265, 7.108], [0.7, 6.349, 3.893], [8.7, 0.092, 1.747], [6.149, 5.868, 10.213], [2.506, 3.824, 1.45], [1.448, 3.467, 6.522], [9.775, 4.179, 4.704], [0.931, 8.663, 2.694], [2.257, 6.656, 1.611], [0.394, 2.88, 0.23], [10.098, 2.931, 8.329], [8.956, 7.783, 3.764], [5.601, 1.508, 9.425]], "Si": [[4.062, 5.915, 6.463], [1.714, 7.919, 6.548], [2.906, 10.395, 10.269], [8.724, 4.708, 5.761], [2.26, 8.951, 3.847], [2.765, 4.895, 8.987], [8.418, 1.687, 5.375], [7.867, 0.797, 2.995], [2.445, 3.333, 3.104], [2.284, 6.212, 4.312], [6.03, 3.806, 6.702], [9.211, 5.283, 1.226], [0.021, 7.835, 3.918], [2.306, 0.103, 7.295], [5.247, 2.32, 2.619], [9.562, 2.883, 9.989], [9.292, 7.624, 10.188], [0.554, 9.256, 8.968], [0.454, 4.09, 7.561], [10.0, 3.267, 3.377], [4.186, 2.107, 8.576], [3.185, 5.377, 1.598], [6.138, 10.259, 5.263], [4.78, 6.418, 9.449], [7.748, 6.582, 3.671], [5.679, 0.92, 0.479], [10.269, 6.344, 8.137], [8.535, 10.52, 0.088], [5.632, 8.961, 10.485], [3.536, 0.97, 4.532], [4.982, 7.673, 4.426]]}}, "structure_relaxed_by_dft": {"cubic_cell_side_angstrom": 10.517, "positions_angstrom": {"Al": [[4.688, 8.751, 7.418], [9.658, 1.195, 7.844], [1.092, 2.155, 5.433], [4.896, 9.775, 2.548], [5.063, 4.814, 3.799], [1.183, 7.862, 1.033], [7.563, 5.239, 9.239], [6.388, 0.967, 7.77], [2.04, 2.633, 0.137], [6.132, 6.317, 1.62]], "N": [[2.446, 1.0, 5.812], [3.236, 10.204, 3.419], [10.097, 6.819, 0.816], [2.892, 9.003, 7.035], [4.013, 5.68, 8.107], [3.723, 2.286, 3.392], [5.258, 2.431, 7.277], [9.738, 5.156, 7.022], [8.702, 6.697, 8.926], [8.865, 1.338, 9.69], [0.665, 0.091, 7.952], [1.087, 5.209, 8.697], [4.951, 4.707, 5.67], [5.971, 9.915, 6.919], [0.507, 7.816, 7.829], [9.549, 9.226, 9.922], [5.692, 9.087, 4.094], [7.657, 0.291, 4.666], [8.649, 4.291, 10.397], [4.44, 10.11, 0.575], [6.867, 10.084, 10.406], [3.049, 3.234, 9.202], [3.308, 7.563, 3.884], [5.976, 6.521, 3.64], [2.395, 6.315, 6.029], [1.779, 9.037, 10.175], [1.018, 8.635, 5.078], [6.189, 0.812, 2.311], [3.012, 4.913, 3.514], [8.735, 2.139, 3.58], [1.038, 2.644, 3.647], [7.87, 5.932, 2.086], [5.024, 8.046, 9.148], [3.316, 0.572, 8.639]], "O": [[6.785, 4.706, 7.8], [5.015, 2.392, 0.976], [2.304, 1.041, 0.643], [3.473, 5.672, 10.348], [10.067, 4.346, 2.187], [4.77, 5.238, 1.854], [7.962, 5.963, 5.145], [4.907, 7.344, 6.128], [5.658, 8.026, 1.325], [5.118, 0.959, 4.943], [6.096, 3.491, 3.293], [7.585, 3.396, 5.837], [9.986, 1.642, 5.956], [8.0, 1.272, 7.08], [0.673, 6.35, 3.885], [8.702, 0.085, 1.745], [6.14, 5.875, 10.213], [2.489, 3.82, 1.439], [1.46, 3.46, 6.525], [9.776, 4.148, 4.721], [0.928, 8.662, 2.676], [2.249, 6.658, 1.603], [0.369, 2.862, 0.243], [10.083, 2.919, 8.322], [8.928, 7.812, 3.75], [5.607, 1.467, 9.397]], "Si": [[4.039, 5.892, 6.452], [1.71, 7.906, 6.538], [2.889, 10.385, 10.25], [8.713, 4.704, 5.756], [2.263, 8.943, 3.835], [2.755, 4.887, 8.979], [8.417, 1.678, 5.361], [7.864, 0.783, 2.991], [2.447, 3.322, 3.09], [2.26, 6.205, 4.307], [6.009, 3.803, 6.68], [9.2, 5.288, 1.22], [0.016, 7.849, 3.905], [2.308, 0.102, 7.277], [5.267, 2.318, 2.607], [9.522, 2.874, 9.974], [9.218, 7.62, 10.19], [0.548, 9.234, 8.943], [0.455, 4.087, 7.557], [9.99, 3.262, 3.374], [4.18, 2.105, 8.564], [3.173, 5.372, 1.606], [6.148, 10.223, 5.257], [4.772, 6.404, 9.437], [7.732, 6.597, 3.661], [5.687, 0.911, 0.477], [10.235, 6.34, 8.143], [8.527, 10.488, 0.085], [5.599, 8.943, 10.472], [3.552, 0.965, 4.512], [4.972, 7.654, 4.424]]}}, "run_times": ["melt and quench on the learned potential PET-MAD-S 1.6, 6 runs (96 to 101 atoms): 6,326 to 7,025 s each on 4 vCPUs (AMD EPYC).", "r²SCAN+rVV10 relaxation in VASP, 6 runs (96 to 101 atoms): 193 to 371 s each on 16 vCPUs (AMD EPYC).", "r²SCAN response to a field in VASP, 4 runs (96 to 101 atoms): 623 to 880 s each on 16 vCPUs (AMD EPYC).", "r²SCAN+rVV10 force constants in VASP, 4 runs (96 to 101 atoms): 361 to 723 s each on 16 vCPUs (AMD EPYC).", "r²SCAN+rVV10 elastic constants in VASP, 6 runs (96 to 101 atoms): 442 to 727 s each on 16 vCPUs (AMD EPYC, Intel Xeon).", "HSE06 levels in VASP, 4 runs (96 to 101 atoms): 84 to 139 s each on 16 vCPUs (AMD EPYC, Intel Xeon).", "r²SCAN optical spectrum in VASP, 4 runs (96 to 101 atoms): 421 to 645 s each on 16 vCPUs (AMD EPYC)."]}